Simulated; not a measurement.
{"formula": "SiC", "space_group": "R3m", "property": "orbital make-up of the electronic states", "method": {"name": "r²SCAN, with Löwdin's projections of the states", "program": "our DFT code", "known_error": "In our tests on 61 crystals, our DFT code and VASP agreed within 0.05 eV on a centre and 1 point on a share nine times in ten, but another choice of orbitals often changes a share by 10 to 60% of itself, and typically moves a centre by 0.1 eV, or by 0.3 for an early metal's d and 0.7 for a metal's p."}, "notes": ["Our DFT code projects the states on free atoms' orbitals, made orthogonal by Löwdin's method, and our own script averages over energy, so counts and shares are approximate.", "A shell's centre is the mean energy of the middle 80% of its filled states, over all its element's atoms, and its marks are the means around their 10% and 90% points. Its count includes its share of the bonds, so a formally empty shell has one too.", "Energies are from the valence-band top, and states are counted down to −17 eV. A shell may have gaps between its marks, so its centre is a mean and needn't be a level. Weight in a distant band can pull a mark far out, and the centre too.", "The shares of the highest filled and the lowest empty state are means over any states that are degenerate with them. Those within 0.3 eV can differ, since a flatter band nearby can outweigh that state.", "The remaining notes are on the crystal's structure and ground state.", "A crystal with this formula and space group has been made, but this one began from another, predicted structure, and needn't have the same arrangement of atoms.", "The gap in r²SCAN is typically 20 to 30% too narrow, by our tests."], "caution": "Some of these results are doubtful; see the notes after them.", "values": {"filled_shells": {"Si 3p": {"electrons_per_atom": 2.0, "centre_eV": null, "lower_mark_eV": null, "upper_mark_eV": -1.7}, "C 2p": {"electrons_per_atom": 3.8, "centre_eV": -3.67, "lower_mark_eV": -7.7, "upper_mark_eV": -1.1}}, "shares_within_0.3_eV_of_the_valence_band_top_percent": {"C 2p": 89, "Si 3p": 7, "the rest": 4}, "shares_within_0.3_eV_of_the_conduction_band_bottom_percent": {"Si 3p": 49, "C 2p": 7, "the rest": 44}, "shares_of_the_highest_filled_state_percent": {"C 2p": 92, "Si 3p": 4, "the rest": 4}, "shares_of_the_lowest_empty_state_percent": {"Si 3p": 49, "C 2p": 6, "the rest": 45}}, "structure": {"cell": {"a": 3.078, "c": 211.502}, "sites": [["Si", "3a", 0, 0, 0], ["Si", "3a", 0, 0, 0.0238], ["Si", "3a", 0, 0, 0.0476], ["Si", "3a", 0, 0, 0.0952], ["Si", "3a", 0, 0, 0.1191], ["Si", "3a", 0, 0, 0.1667], ["Si", "3a", 0, 0, 0.1905], ["Si", "3a", 0, 0, 0.2381], ["Si", "3a", 0, 0, 0.2619], ["Si", "3a", 0, 0, 0.3095], ["Si", "3a", 0, 0, 0.3452], ["Si", "3a", 0, 0, 0.3929], ["Si", "3a", 0, 0, 0.4167], ["Si", "3a", 0, 0, 0.4643], ["Si", "3a", 0, 0, 0.4881], ["Si", "3a", 0, 0, 0.5357], ["Si", "3a", 0, 0, 0.5595], ["Si", "3a", 0, 0, 0.6071], ["Si", "3a", 0, 0, 0.631], ["Si", "3a", 0, 0, 0.6548], ["Si", "3a", 0, 0, 0.7024], ["Si", "3a", 0, 0, 0.7381], ["Si", "3a", 0, 0, 0.7738], ["Si", "3a", 0, 0, 0.8095], ["Si", "3a", 0, 0, 0.8452], ["Si", "3a", 0, 0, 0.881], ["Si", "3a", 0, 0, 0.9167], ["Si", "3a", 0, 0, 0.9524], ["C", "3a", 0, 0, 0.0089], ["C", "3a", 0, 0, 0.0327], ["C", "3a", 0, 0, 0.0566], ["C", "3a", 0, 0, 0.1042], ["C", "3a", 0, 0, 0.128], ["C", "3a", 0, 0, 0.1756], ["C", "3a", 0, 0, 0.1994], ["C", "3a", 0, 0, 0.247], ["C", "3a", 0, 0, 0.2708], ["C", "3a", 0, 0, 0.3185], ["C", "3a", 0, 0, 0.3542], ["C", "3a", 0, 0, 0.4018], ["C", "3a", 0, 0, 0.4256], ["C", "3a", 0, 0, 0.4732], ["C", "3a", 0, 0, 0.497], ["C", "3a", 0, 0, 0.5446], ["C", "3a", 0, 0, 0.5685], ["C", "3a", 0, 0, 0.6161], ["C", "3a", 0, 0, 0.6399], ["C", "3a", 0, 0, 0.6637], ["C", "3a", 0, 0, 0.7114], ["C", "3a", 0, 0, 0.7471], ["C", "3a", 0, 0, 0.7828], ["C", "3a", 0, 0, 0.8185], ["C", "3a", 0, 0, 0.8542], ["C", "3a", 0, 0, 0.8899], ["C", "3a", 0, 0, 0.9256], ["C", "3a", 0, 0, 0.9613]], "relaxed_in": "r²SCAN", "starting_structure": "a calculated one from the Materials Project"}, "ground_state": {"method": "r²SCAN", "program": "our DFT code", "energy_above_hull_meV_per_atom": 0, "magnetic_order": "none"}, "notes_on_the_results": {"notes": ["Part of Si 3p lies far down, among the s bands, which pull its lower mark down to −13.2 eV, and can pull its centre too, which comes out at −6.20 eV, so neither is given as a value.", "The rest of the states lies in shells that aren't named, such as most elements' outer s, or in no orbital, as between the atoms. At the conduction-band bottom it is so large that the named shells are a poor description."]}, "run_times": {"this_property": ["Our DFT code, r²SCAN single point with density of states (56 atoms, 10×10×10 k-mesh, 21×21×21 k-mesh for the density of states): 43 min on 16 vCPUs (Intel Xeon)."]}}